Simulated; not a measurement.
{"formula": "Bi2(SO4)3", "space_group": "C2/c", "property": "Seebeck coefficient against doping and temperature", "of": {"carriers": "holes"}, "method": {"name": "Boltzmann equation at a constant relaxation time, on r²SCAN's bands with spin–orbit coupling", "program": "The DFT code and BoltzTraP2 26.3.1", "known_error": "In our only tests with gaps over 1 eV in r²SCAN, on three oxides and TiCoSb, whose gaps reach 2.2 eV, it fell short of all 14 measured coefficients, typically by a third. Our checks add no k-points between the lines that a note describes, so a value can occasionally be off by several times what they show, above all where many bands cross near an edge, as in a supercell."}, "notes": ["Each mass is that of one parabolic band with as many holes and the same conductivity or Seebeck coefficient.", "The values without an axis are for grains of all orientations side by side. In so low a symmetry the axes are the conductivity's principal ones, which are found anew at each doping and temperature.", "While one sign of carrier conducts, the coefficient depends on how the relaxation time changes with energy, and not on its length. The second set of values has scattering in proportion to the density of states, which in doped crystals missed measurements by more, nearly always falling short, and sometimes had the wrong sign.", "Doping only moves the Fermi level in the static crystal's bands, which is crude at 10²¹ per cm³. Phonon drag and polarons are left out, and whether the crystal can be so doped or so heated isn't calculated.", "The remaining notes are on the crystal's structure and ground state.", "With spin–orbit coupling a gap in r²SCAN is usually too narrow, so it needn't be nearer the real one than the gap without."], "caution": "Some of these results are doubtful; see the notes after them.", "structure": {"cell": {"a": 17.425, "b": 6.807, "c": 8.354, "beta": 101.54}, "sites": [["Bi", "8f", 0.1498, 0.1051, 0.0526], ["S", "4e", 0, 0.9294, 0.25], ["S", "8f", 0.189, 0.4088, 0.6937], ["O", "8f", 0.0214, 0.1907, 0.8993], ["O", "8f", 0.0694, 0.0558, 0.2439], ["O", "8f", 0.1424, 0.409, 0.1659], ["O", "8f", 0.1516, 0.2544, 0.5847], ["O", "8f", 0.1982, 0.3521, 0.8697], ["O", "8f", 0.2286, 0.056, 0.3262]], "relaxed_in": "r²SCAN", "starting_structure": "a calculated one from the Materials Project"}, "values": {"net_doping_per_cm3": [1e+18, 1e+19, 1e+20, 1e+21], "seebeck_coefficient_microvolt_per_K": {"300 K": [757, 558, 360, 163], "600 K": [796, 597, 398, 197], "900 K": [820, 622, 423, 223]}, "seebeck_coefficient_with_scattering_by_density_of_states_microvolt_per_K": {"300 K": [712, 514, 319, 140], "600 K": [782, 584, 386, 188], "900 K": [811, 613, 414, 215]}, "seebeck_coefficient_by_axis_microvolt_per_K": {"best conducting": {"300 K": [763, 564, 366, 169], "600 K": [797, 599, 400, 198], "900 K": [817, 618, 420, 218]}, "second": {"300 K": [745, 546, 348, 144], "600 K": [790, 592, 393, 194], "900 K": [825, 627, 428, 230]}, "third": {"300 K": [746, 547, 351, 165], "600 K": [798, 599, 400, 201], "900 K": [837, 638, 440, 242]}}, "conductivity_over_relaxation_time_1e18_per_ohm_m_s": {"300 K": [0.0059, 0.059, 0.59, 5.4], "600 K": [0.004, 0.04, 0.4, 3.7], "900 K": [0.0029, 0.029, 0.29, 2.7]}, "conductivity_over_relaxation_time_by_axis_1e18_per_ohm_m_s": {"best conducting": {"300 K": [0.012, 0.12, 1.2, 11], "600 K": [0.0084, 0.084, 0.84, 7.8], "900 K": [0.006, 0.06, 0.6, 5.6]}, "second": {"300 K": [0.0043, 0.043, 0.42, 3.7], "600 K": [0.0027, 0.026, 0.26, 2.4], "900 K": [0.0019, 0.019, 0.19, 1.8]}, "third": {"300 K": [0.0015, 0.014, 0.14, 1.2], "600 K": [0.00095, 0.0095, 0.095, 0.87], "900 K": [0.00071, 0.0071, 0.071, 0.66]}}, "fermi_level_below_the_valence_band_top_eV": {"300 K": [-0.17, -0.11, -0.05, 0.02], "600 K": [-0.39, -0.27, -0.15, -0.02], "900 K": [-0.63, -0.45, -0.27, -0.08]}, "conductivity_mass_in_electron_masses": {"300 K": [4.8, 4.8, 4.8, 5.2], "600 K": [7.0, 7.0, 7.1, 7.7], "900 K": [9.8, 9.8, 9.8, 11]}, "seebeck_mass_in_electron_masses": {"300 K": [7.7, 7.7, 7.6, 6.9], "600 K": [5.2, 5.2, 5.1, 4.7], "900 K": [4.2, 4.2, 4.2, 3.9]}, "highest_power_factor_over_relaxation_time_1e10_W_per_m_K2_s": {"300 K": 15, "600 K": 14, "900 K": 13}, "doping_at_that_power_factor_per_cm3": {"300 K": 7e+20, "600 K": 1e+21, "900 K": 1e+21}, "seebeck_coefficient_at_that_power_factor_microvolt_per_K": {"300 K": 189, "600 K": 197, "900 K": 223}, "gap_of_these_bands_eV": 3.9}, "ground_state": {"method": "r²SCAN", "program": "dft", "energy_above_hull_meV_per_atom": 0, "magnetic_order": "none"}, "notes_on_the_results": {"notes": ["The bands have a gap of 3.90 eV, against a gap of 5.03 eV without spin–orbit coupling.", "Within 0.3 eV of their top, the valence bands have maxima at a point near k = (0, 0.3, 0) (2 valleys) and at a point near k = (0, 0.23, 0) (2 valleys, 0.03 eV lower). Here k is in the reciprocal axes of the conventional cell. Valleys with a barrier of under 15 meV between them count as one. Where two bands cross, the interpolation can make the crossing look like a valley.", "The sums count the calculated bands' states within 1.2 eV of the band edges, with BoltzTraP2's limit on the Fermi function's argument (fd._FD_XMAX) set to 60. For the second set, our script finds the mean squared velocity at each energy in bins of 0.005 meV, on up to eight randomly shifted k-meshes.", "BoltzTraP2 interpolated the bands from 828 k-points that symmetry leaves distinct, and misses further points near the edges by about 1 meV. The crystal's lattice planes lie up to 8.5 Å apart, so each k-point near a band edge was put on a line of 16 across the zone, at right angles to those planes. As a check, the sums were repeated with lines of half as many, and with a Fourier series that is smoother from one line to the next, each time with other random shifts. That changes the given tables of Seebeck coefficients and conductivities by 2% or less, with a coefficient's size taken as at least 86 μV/K and at most 500.", "The highest power factor is sought among the dopings of 10¹⁷ to 10²¹ per cm³ that give the coefficient the carriers' own sign, and leave the Fermi level within 0.5 eV of the gap. At 600 and 900 K it is still rising at one of those limits.", "The remaining notes are on the crystal's structure and ground state.", "Learned potentials relaxed some other structures of this formula and put them higher, and DFT didn't calculate them, so one may still be lower.", "Without spin–orbit coupling, a wide gap in r²SCAN of an oxide of Bi is typically within about 10% of the measured edge of absorption."]}, "run_times": {"this_property": ["r²SCAN+SOC single point with band energies, 7 runs (34 atoms, 30 k-points): from 55 s (bands at 31 k-points) to 4.2 min (bands at 140 k-points) on 16 vCPUs, summing to 18 min.", "BoltzTraP2, band interpolation and Boltzmann transport, 3 runs (34 atoms, 22 bands): from 13 s (828 irreducible k-points) to 15 s (424 irreducible k-points) on 4 vCPUs (AMD EPYC), summing to 43 s.", "BoltzTraP2, band interpolation and search for valleys (34 atoms, 22 bands, 136 irreducible k-points): 2 s on 4 vCPUs (AMD EPYC).", "Together these used 4.9 vCPU-hours."]}}